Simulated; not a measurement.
{"formula": "HgSb4S8", "space_group": "C2/c", "property": "relaxed structure and ground state", "method": {"name": "B3LYP", "program": "dft", "in_general": "The crystal is relaxed with density functional theory in a plane-wave PAW code, using B3LYP, a hybrid functional that was fitted to molecules, with a fifth of exact exchange, with spin. DFT starts from a learned potential's guess (PET-MAD or PET-OMat) where that lies near the starting structure, and from the starting structure too where the guess goes far. A few collinear magnetic orders are tried wherever a moment survives, and the relaxation keeps the starting symmetry unless such an order lowers it. All this is at 0 K, for perfectly ordered crystals, without zero-point energy, spin–orbit coupling, a Hubbard U or long-range dispersion forces. Here r²SCAN relaxes each crystal first and searches its magnetic orders. B3LYP then relaxes it again on a coarser k-mesh, and its energy is corrected to the usual mesh by the change that r²SCAN shows between the two. In HSE06, where we tested it, that leaves an error of about 2 meV per atom in an insulator, and up to 20 in a metal. Where both functionals give a crystal no moments and a gap of over 0.15 eV, and r²SCAN shows that the coarser mesh displaces its structure, that is corrected in the same way."}, "caution": "Some of these results are doubtful; see the notes after them.", "values": {"volume_Å3_per_atom": 33.26, "density_g_per_cm3": 3.63, "band_gap_eV": 3.08, "least_direct_gap_eV": 3.26, "magnetic_order": "none"}, "structure": {"cell": {"a": 24.387, "b": 4.719, "c": 30.803, "beta": 102.65}, "sites": [["Hg", "4a", 0, 0, 0], ["Hg", "4e", 0, 0.5306, 0.25], ["Sb", "8f", 0.0614, 0.1658, 0.8689], ["Sb", "8f", 0.0634, 0.3351, 0.1172], ["Sb", "8f", 0.2226, 0.3767, 0.0453], ["Sb", "8f", 0.222, 0.2048, 0.7911], ["S", "8f", 0.035, 0.031, 0.6685], ["S", "8f", 0.0327, 0.4711, 0.4206], ["S", "8f", 0.0836, -0.0378, 0.5563], ["S", "8f", 0.0808, 0.5256, 0.3088], ["S", "8f", 0.1905, 0.4317, 0.2317], ["S", "8f", 0.1901, 0.048, 0.9815], ["S", "8f", 0.2242, 0.0183, 0.648], ["S", "8f", 0.2253, 0.4728, 0.8981]], "relaxed_in": "B3LYP", "starting_structure": "a measured one from the Crystallography Open Database", "before_relaxation": {"space_group": "C2/c", "cell": {"a": 21.426, "b": 3.995, "c": 30.154, "beta": 104.26}, "sites": [["Hg", "4a", 0, 0, 0], ["Hg", "4e", 0, 0.4966, 0.25], ["Sb", "8f", 0.0747, 0.062, 0.8695], ["Sb", "8f", 0.0751, 0.4411, 0.1194], ["Sb", "8f", 0.2133, 0.435, 0.0423], ["Sb", "8f", 0.2137, 0.1015, 0.7917], ["S", "8f", 0.0394, 0.0128, 0.6727], ["S", "8f", 0.0387, 0.4879, 0.4226], ["S", "8f", 0.0936, 0.0013, 0.5595], ["S", "8f", 0.0937, 0.4915, 0.3101], ["S", "8f", 0.1814, 0.4673, 0.2278], ["S", "8f", 0.1817, 0.0138, 0.978], ["S", "8f", 0.2224, 0.0226, 0.6487], ["S", "8f", 0.2219, 0.4866, 0.8986]]}}, "measured": ["Measured at an unlisted temperature: a = 21.426 Å, b = 3.995 Å, c = 30.154 Å and β = 104.26° (Borisov et al., Crystallography Reports 55, 224, 2010; COD 9017849). The relaxed volume is 38.3% larger. In the measured cell, the relaxed fractional coordinates put the farthest atom 0.50 Å from its measured place."], "notes_on_the_results": {"notes": ["Relaxed HgSb₄S₈: space group C2/c, 52 atoms in the primitive cell, 33.26 Å³ per atom, 3.63 g/cm³", "Neighbours: Hg1 and Hg2 have 2 S at 2.37 to 2.38 Å (179 to 180° apart) [2 more S at 3.50 to 3.52 Å]. Sb1, Sb2, Sb3 and Sb4 have 3 S at 2.46 to 2.54 Å [SbS₃ trigonal pyramid]. S1, S2, S5 and S6 have 2 Sb at 2.46 to 2.54 Å (91 to 104° apart). S3 and S4 have 1 Hg at 2.37 to 2.38 Å and 1 Sb at 2.48 Å (Hg–S–Sb 108°). S7 and S8 have 1 S at 2.09 Å and 1 Sb at 2.52 to 2.53 Å (S–S–Sb 99 to 105°). The shortest Sb–Sb distance is 3.55 Å and Hg–Sb 3.91 Å.", "The strongest bonds, judged by their lengths, form layers, and the shortest contact between those is Sb–S at 3.82 Å.", "DFT ends in this structure both from the starting structure and from a learned potential's guess. Those two relaxations were in r²SCAN, from whose result B3LYP went on.", "Elemental Sb couldn't be calculated in B3LYP, so there is no formation energy.", "Magnetism: no moments.", "r²SCAN had relaxed the crystal to 25.41 Å³ per atom.", "Band gap (B3LYP): 3.08 eV, indirect, from a point near k = (0.28, 0.27, 0.06) to a point near k = (0.08, 0, −0.34). The least direct gap is 3.26 eV, at a point near k = (0.52, 0.25, 0.09). On this structure r²SCAN's gap is 2.12 eV, and its least direct gap is 2.30 eV. Here k is in the reciprocal axes of the conventional cell."], "on_the_method": {"caveats": ["Its layers, chains or molecules are all but unbound in this functional, so its volume probably depends on where the relaxation stopped."]}}, "run_times": {"this_calculation": ["The learned potential PET-MAD, first guess at the structure, which DFT may not use (52 atoms): 16 s on 4 vCPUs (Intel Xeon).", "r²SCAN single point, 4 runs (52 atoms): from 18 s (5 k-points) to 44 s (40 k-points) on 16 vCPUs, summing to 1.8 min.", "r²SCAN relaxation, 4 runs (52 atoms): from 36 s (12 k-points, 7 steps) to 71 s (12 k-points, 14 steps) on 16 vCPUs, summing to 3.7 min.", "B3LYP relaxation, 2 runs (52 atoms): 77 s (5 k-points, 2 steps) and 7.1 min (12 k-points, 9 steps) on 32 vCPUs (AMD EPYC).", "r²SCAN single point with band energies, 5 runs (52 atoms, 12 k-points): from 40 s (bands at 28 k-points) to 92 s (bands at 15 k-points) on 16 vCPUs, summing to 5.2 min.", "B3LYP single point with band energies (52 atoms, 5 k-points, bands at 3 k-points): 77 s on 32 vCPUs (AMD EPYC).", "Together these used 8.0 vCPU-hours."]}}